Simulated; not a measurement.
{"formula": "Ca3Al2N4", "space_group": "C2/c", "property": "point defect", "of": {"defect": "interstitial N"}, "method": {"name": "r²SCAN supercell at one k-point, searched from several starting structures in PBEsol, relaxed in VASP, given its energies by single points in our DFT code, corrected for its size, and set against HSE06's band edges", "program": "VASP 6.6.1 for the supercells' structures, with our DFT code for their energies, our DFT code for the band edges and the permittivity, our DFT code for the search for higher spins, and pydefect 0.10.1 for the correction", "known_error": "This sort of defect wasn't checked systematically, but donors' levels deeper than 0.1 eV were 0.4 eV from measured ones on average, and anion vacancies' 0.6 eV, and localised holes were up to 0.8 eV too deep; formation energies were 0.5 eV off for Schottky and Frenkel pairs, nearly all in halides, and a like calculation of neutral oxygen vacancies was 0.8 eV off. All those tests but the oxygen vacancies' had VASP's energies for the supercells, and not our DFT code's. For those energies the cells weren't relaxed again in our DFT code, which would usually change the energies only slightly. A capture's relaxation and emission peak are more sensitive to that."}, "notes": ["Charges from +3 to −3 were calculated, in a supercell of 72 atoms whose images lie 9.9 Å apart. There, at one mean-value k-point, away from Γ, VASP relaxed 24 defect structures with PBEsol, and then, with r²SCAN, the best at each charge that the defect held. A relaxation stops, often at its first step in the second functional, once it is predicted to gain under 4 meV more in the first or 8 meV in the second, and that gain is counted. One that runs out of steps may have up to 50 meV left. The size correction (after Kumagai and Oba) uses a static permittivity of 15 to 20 by axis.", "N₂ is taken as no richer than at 1000 K and 1 bar, and all else is at 0 K.", "The remaining notes are on the crystal's structure and ground state.", "The gap in r²SCAN is typically 20 to 30% too narrow, by our tests."], "caution": "Some of these results are doubtful; see the notes after them.", "values": {"host_band_gap_eV": 3.75, "stable_charges": null, "transition_levels": [{"charges": "+2/+1", "above_valence_band_eV": null, "below_conduction_band_eV": null}, {"charges": "+1/0", "above_valence_band_eV": null, "below_conduction_band_eV": null}, {"charges": "0/-1", "above_valence_band_eV": 1.76, "below_conduction_band_eV": 1.99, "kind": "hole localised at the defect"}], "formation_energy_with_fermi_level_at_valence_band_top_eV": {"+2": null, "+1": 1.62, "0": 2.8, "-1": 4.56, "-3": 12.33}, "formation_energy_with_fermi_level_in_mid_gap_eV": 2.69, "growth_for_these_energies": {"favours_the_defect": "most", "chemical_potentials_from_elements_at_0_K_eV": {"N": -1.03}, "in_equilibrium_with": ["N₂ gas at 1000 K and 1 bar"]}, "opposite_growth": {"chemical_potentials_from_elements_at_0_K_eV": {"N": -2.45}, "in_equilibrium_with": ["solid Ca₃Al₃N₅ from the Materials Project", "solid Ca₂N from the Materials Project"], "adds_to_formation_energy_eV": 1.42}, "unpaired_electrons": {"+2": 1, "+1": 2, "0": 1, "-1": 0}, "capture_of_a_carrier": {"charge_before": 0, "captures": "electron", "zero_phonon_line_eV": 1.99, "relaxation_energy_eV": 0.81, "mean_phonon_energy_meV": 79, "huang_rhys_factor": 10.3, "classical_barrier_to_nonradiative_capture_eV": 0.43, "emission_peak_if_radiative_eV": 1.18, "emission_width_at_300_K_eV": 0.63}}, "structure": {"cell": {"a": 10.553, "b": 8.23, "c": 5.495, "beta": 92.14}, "sites": [["Ca", "4e", 0, 0.1014, 0.25], ["Ca", "8f", 0.1157, 0.362, 0.546], ["Al", "8f", 0.2047, 0.1187, 0.912], ["N", "8f", 0.1221, 0.319, 0.0194], ["N", "8f", 0.1632, 0.0734, 0.5817]], "relaxed_in": "r²SCAN", "starting_structure": "a measured one from the Crystallography Open Database"}, "ground_state": {"method": "r²SCAN", "program": "our DFT code", "energy_above_hull_meV_per_atom": 0, "magnetic_order": "none"}, "notes_on_the_results": {"notes": ["Aligned by the mean electrostatic potential, HSE06's valence-band top lies 0.57 eV below r²SCAN's, and its conduction-band bottom 0.23 eV above r²SCAN's, whose gap is 2.95 eV with the supercell's settings. Unless it is said below, a deep level stays put while those edges move, so its depth changes by that edge's shift.", "The formation energies and levels are from single points in our DFT code with r²SCAN, at the same k-point, on the structures that VASP relaxed: the perfect cell's and the defect's at charges of +3, +2, +1, 0, −1, −2 and −3, and also as the trapped hole distorts it. The elements' energies are our DFT code's too, as the chemical potentials are. The structures, the spins, the orbitals that decide which states count and the relaxation that follows a capture are VASP's. So are r²SCAN's own gap and band edges above.", "The level (+1/0) isn't settled, since if the localised hole comes out too deep, it comes out too near the valence band. The crossing (+1/−1) doesn't depend on that, and lies 1.47 eV above the valence-band top. At the level (0/−1) the hole is localised on and around one N (one with 1 N neighbour). Its energy is taken from the orbital that it empties, in the distorted cell with that orbital filled, since r²SCAN would spread it out, and moves with the valence-band top from r²SCAN to HSE06.", "At a charge of −1, it has 1 N at 1.49 Å. At a charge of +1, with two unpaired electrons and 77% of the atoms' spin on two N, it has 1 N at 1.29 Å. At a charge of +2, with one unpaired electron and 72% of the atoms' spin on two N, it has 1 N at 1.22 Å. At a charge of 0 the defect has the localised hole. 37% of its orbital is on one N, with 32% on another N nearby. The first N's bond to N, of 1.49 Å, shortens by 0.09 Å.", "At a charge of −3 it or the atoms near it can rearrange, but the best such structure that was found seems to miss being stable by 0.28 eV (which isn't settled) where it comes nearest: it has 2 Al at 1.98 Å and 5 Ca at 2.25 to 2.67 Å.", "From its element at 0 K, whatever else that would form, it costs 1.03 eV less.", "Where a closed shell's last filled and first empty orbitals lay close in energy and were at least partly localised, our DFT code relaxed it in r²SCAN both without spin and as a triplet. For the charge of +3, where they lay 0.13 eV apart, the triplet puts a hole into the valence band, and so isn't counted as a state of the defect; its total energy is 0.12 eV lower than the closed shell's. With the true, wider gap the defect might hold such a triplet, so the spin at +3 is unsure in r²SCAN. For the charge of +1, where they lay 0.54 eV apart, the triplet was then relaxed in VASP too, and there it lies 0.51 eV lower than the closed shell, and so takes its place. No state with opposed spins and no net moment was sought.", "At a charge of 0 the defect can capture an electron from the conduction-band bottom, which frees 1.99 eV. The atoms then move, by 1.9 amu^½ Å in mass-weighted distance, and give 0.81 eV to phonons, so the emission peaks at 1.18 eV. Of that relaxation, 0.25 eV is the correction for the cell's size, mostly for the ions' polarisation beyond it. The motion and its forces are only those within the cell. By the forces that set off that motion, the phonons' mean energy is 79 meV, and so the Huang–Rhys factor is 10. That makes the band 0.60 eV wide at half its height in the cold, and 0.63 eV at 300 K. The two states' parabolas cross 0.43 eV up, which is the classical barrier to capture without light. Any error in HSE06's gap passes into these energies. Stiff modes rule the phonons' mean energy, so the Huang–Rhys factor is a lower bound. In our tests in GaN, this method's emission peaks were 0.15 to 0.9 eV too low.", "This method gives each carrier all of its band edge's move from r²SCAN to HSE06, or none of it, though a carrier may really take a part. Carriers that several atoms near the defect share are given none, which may leave the calculated state too low at a charge of +3, +2 and +1. So the energy at a charge of +3 or +2 turns on that, and isn't settled. That leaves the list of stable charges and the level (+2/+1) unsettled.", "These numbers aren't settled, and are only for information. The charges that came out stable are +2, +1, 0 and −1. With the Fermi level at the valence-band top, the formation energy came out at 1.60 eV at a charge of +3 and 1.47 eV at +2. Counted from the valence-band top, the runs put the level (+2/+1) at 0.15 eV and the level (+1/0) at 1.19 eV.", "With the Fermi level at the valence-band top, the formation energy is 9.46 eV at a charge of −2. By these runs that charge is never stable, and in a larger cell the defect may not keep it.", "The charge 0 is stable by only 0.29 eV, which is within this method's error, so it may not be stable at all. Each charge's spin was chosen in PBEsol, unless a triplet was run as above, and at a k-point that splits degenerate levels, so a higher one may be the true one. Only its likeliest places were calculated, so a lower one may have been missed. Only the nearest neighbours are listed, so longer bonds may be left out. HSE06 often makes so wide a gap too narrow, by a few tenths of an eV or, in the widest, by over 2 eV, so levels may lie further from one edge or both than is given, and one just inside the true gap may be missed. The edges' error also passes into the formation energies of charged states, and of those with a shallow or localised carrier.", "Another form of this crystal is 5 meV per atom lower, so this one may be unstable to a distortion that this supercell can't hold."]}, "run_times": {"this_property": ["Our DFT code, r²SCAN single point, 10 runs: from 7 s (18 atoms, 48 k-points) to 78 s (73 atoms, 1 k-point, spin-polarised, charged cell) on 4 vCPUs, summing to 7.5 min.", "Our DFT code, HSE06 single point with band energies (18 atoms, 50 k-points, bands at 2 k-points): 86 s on 16 vCPUs (AMD EPYC).", "Our DFT code, r²SCAN single point with band energies, 2 runs (18 atoms, 90 k-points): 13 s (bands at 4 k-points) and 81 s (bands at 14 k-points) on 4 vCPUs.", "Our DFT code, r²SCAN DFPT Γ-point phonons, permittivity and Born charges with their ground state (18 atoms, 72 k-points, further k-points of its own for the field's response): 33 s on 16 vCPUs (AMD EPYC).", "pydefect, finite-size charge corrections, 37 runs: 2 to 4 s each on 4 vCPUs, summing to 94 s.", "Our DFT code, r²SCAN relaxation of a supercell's atoms, to compare its spins, 4 runs (73 atoms, 1 k-point): from 33 s (2 steps) to 3.1 min (spin-polarised, 8 steps) on 4 vCPUs (Intel Xeon), summing to 7.7 min.", "Its runs, timed or not, include those on the perfect crystal, and any on an element, but not those behind its hull of competing phases."]}}